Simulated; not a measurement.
{"formula": "Y2Co3Ge", "space_group": "P6_3/mmc", "property": "Bader charges", "method": {"name": "r²SCAN, with Bader's analysis of the density", "program": "our DFT code", "known_error": "In our tests on over 100 crystals, our DFT code's and VASP's mean charges of an element differed by 0.01 e in the median, and by about 0.3 e at most, in perchlorates, where our DFT code's match a calculation with all the electrons."}, "notes": ["A Bader charge is not an oxidation state: in a salt it's usually smaller, and in an alloy it also counts how the atoms share the space.", "Our own script averages the atoms' charges, and gives any maximum of the density on a bond between two like atoms of a non-metal or metalloid to those atoms.", "Electrons between the atoms, as in an electride, count as an atom's unless the density has a maximum there.", "The remaining notes are on the crystal's structure and ground state.", "r²SCAN puts the magnetic metals Cr, Fe and Co too low in energy beside many of their compounds, so one that has been made can seem unstable, most of all where that element is among its competing phases.", "r²SCAN can give a metal moments that are too large, or that the real one lacks, and can choose the wrong order."], "structure": {"cell": {"a": 5.149, "c": 8.592}, "sites": [["Y", "4f", "1/3", "2/3", 0.0694], ["Co", "6h", 0.8252, 0.6504, 0.25], ["Ge", "2a", 0, 0, 0]], "relaxed_in": "r²SCAN", "starting_structure": "a calculated one from the Alexandria database"}, "values": {"mean_charges_e": {"Y": 1.5, "Co": -0.61, "Ge": -1.16}, "mean_basin_volumes_Å3": {"Y": 14.8, "Co": 16.1, "Ge": 20.8}}, "ground_state": {"method": "r²SCAN", "program": "our DFT code", "energy_above_hull_meV_per_atom": 129, "magnetic_order": "ferromagnetic"}, "run_times": {"this_property": ["Our DFT code, r²SCAN single point with Bader charges (12 atoms, 600 k-points, spin-polarised): 28 s on 16 vCPUs (AMD EPYC)."]}}